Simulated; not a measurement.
{"formula": "Cs2RhBr2Cl4", "space_group": "I4/mmm", "property": "band gap", "method": {"name": "HSE06, without phonons or spin–orbit coupling", "program": "dft", "known_error": "In our one test on a magnet of a 4d or 5d metal HSE06's gap was about 2 eV wider than the measured one, and in 44 magnetic insulators of 3d metals it missed by 0.7 eV on average."}, "notes": ["The least direct gap is taken within one spin.", "An atomic sphere holds only a third to three quarters of a 4d or 5d ion's spin.", "Coordinates of k are in the reciprocal axes of the conventional cell.", "The remaining notes are on the crystal's structure and ground state.", "Without a U, r²SCAN+rVV10 can turn an insulating oxide or halide with moments into a metal.", "r²SCAN+rVV10 can give a metal moments that are too large, or that the real one lacks, and can choose the wrong order."], "caution": "The crystal's structure or ground state is in some doubt; see the notes after the results.", "values": {"band_gap_eV": 0.83, "gap_type": "indirect, but nearly direct", "valence_top_at": "Γ", "conduction_bottom_at": "zone-boundary point k = (0.5, 0.5, 0)", "least_direct_gap_eV": 0.85, "least_direct_gap_at": "zone-boundary point k = (0.5, 0.5, 0)", "sizes_of_the_largest_moments_within_atomic_spheres_μB": {"Rh": 0.66}}, "structure": {"cell": {"a": 7.455, "c": 9.561}, "sites": [["Cs", "4d", 0, 0.5, 0.25], ["Rh", "2a", 0, 0, 0], ["Br", "4e", 0, 0, 0.2575], ["Cl", "8h", 0.2224, 0.2224, 0]], "relaxed_in": "r²SCAN+rVV10", "starting_structure": "a calculated one from the Alexandria database"}, "ground_state": {"method": "r²SCAN+rVV10", "program": "dft", "energy_above_hull_meV_per_atom": 25, "band_gap_eV": 0.0, "magnetic_order": "ferromagnetic", "kind_of_order_is_decided_in_this_method": false}, "notes_on_the_results": {"notes": ["Both edges belong to the minority spin.", "The structure was relaxed as a metal's, since r²SCAN+rVV10 leaves it no gap.", "The remaining notes are on the crystal's structure and ground state.", "The magnetic order is undecided, since the lowest states are too close to rank with confidence.", "A distortion to a lower symmetry strains the crystal by up to 0.7% and shifts atoms by up to 0.01 Å, which is averaged out in the structure that is given.", "The ground state leaves out spin–orbit coupling, which is strong on Rh, and can change or remove the moments, and with them the order and any gap."]}, "run_times": {"this_property": ["HSE06 single point with band energies, 2 runs (9 atoms, 4×4×4 k-mesh, spin-polarised): 56 s (bands at 8 k-points) and 75 s (bands at 4 k-points) on 16 vCPUs (Intel Xeon).", "PBEsol+U single point (9 atoms, 2×2×2 k-mesh, spin-polarised): 7 s on 4 vCPUs (Intel Xeon).", "HSE06 single point (9 atoms, 4×4×4 k-mesh, spin-polarised): 44 s on 16 vCPUs (Intel Xeon).", "Together these used 47 vCPU-minutes."]}}